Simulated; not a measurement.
{"formula": "K2Na4BiSb", "space_group": "P-6m2", "property": "effective masses", "method": {"name": "r²SCAN+rVV10 without spin–orbit coupling or phonons, as the bare bands' conductivity masses, averaged over each edge's carriers at 300 K", "program": "The DFT code and BoltzTraP2 26.3.1", "known_error": "In our tests on two lead chalcogenides, of whose gaps spin–orbit coupling takes much, masses without it were about four times the measured ones or more."}, "notes": ["A carrier's mass is the harmonic mean over directions.", "The distance to the next band is the least at one k-point, among the states within 0.1 eV of the edge.", "The remaining notes are on the crystal's structure and ground state.", "The ground state's two gaps alone don't show whether spin–orbit coupling has inverted the bands.", "Without spin–orbit coupling, the gap in r²SCAN+rVV10 of a compound of Pb, Bi or Po can be far wider than the real one, as it is in PbTe and Bi₂Te₃.", "With spin–orbit coupling a gap in r²SCAN+rVV10 is usually too narrow, unless the bands are inverted, so it needn't be nearer the real one than the gap without."], "caution": "Some of these results are doubtful; see the notes after them.", "values": {"electron_mass_mₑ": 0.087, "electron_masses_by_direction_mₑ": {"in the ab plane": 0.099, "along c": 0.07}, "electron_density_of_states_mass_mₑ": 0.079, "effective_density_of_conduction_states_at_300_K_per_cm3": 5.6e+17, "conduction_bottom_at": "Γ", "distance_to_the_next_conduction_band_eV": 1.48, "hole_mass_mₑ": 1.0, "hole_masses_by_direction_mₑ": {"in the ab plane": 0.92, "along c": 1.2}, "hole_density_of_states_mass_mₑ": 3.5, "effective_density_of_valence_states_at_300_K_per_cm3": 1.7e+20, "valence_top_at": "M", "distance_to_the_next_valence_band_eV": 0.0}, "structure": {"cell": {"a": 5.826, "c": 9.452}, "sites": [["K", "1a", 0, 0, 0], ["K", "1b", 0, 0, 0.5], ["Na", "2h", "1/3", "2/3", 0.3307], ["Na", "2i", "2/3", "1/3", 0.1735], ["Bi", "1c", "1/3", "2/3", 0], ["Sb", "1f", "2/3", "1/3", 0.5]], "relaxed_in": "r²SCAN+rVV10", "starting_structure": "a calculated one from the Open Quantum Materials Database"}, "ground_state": {"method": "r²SCAN+rVV10", "program": "dft", "energy_above_hull_meV_per_atom": 98, "magnetic_order": "none"}, "notes_on_the_results": {"notes": ["Spin–orbit coupling, which is left out, takes much of HSE06's gap, so the real masses may be far from these, and even several times lighter.", "Spin–orbit coupling may invert these bands, which would make these masses false.", "With spin–orbit coupling the valence top is at Γ, so the holes' masses may differ from these."]}, "run_times": {"this_property": ["r²SCAN+rVV10 single point with band energies, 2 runs (8 atoms, 108 k-points): 17 s (bands at 20 k-points) and 29 s (bands at 24 k-points) on 4 vCPUs (Intel Xeon).", "r²SCAN+rVV10 single point with band energies, 4 runs (8 atoms, 108 k-points): from 17 s (bands at 139 k-points) to 25 s (bands at 320 k-points) on 16 vCPUs (Intel Xeon), summing to 77 s.", "BoltzTraP2, band interpolation and Boltzmann transport (8 atoms, 6 bands, 317 irreducible k-points): 25 s on 4 vCPUs (AMD EPYC).", "Together these used 25 vCPU-minutes."]}}